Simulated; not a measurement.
{"formula": "Cs2KAs", "space_group": "P6_3/mmc", "property": "lattice thermal conductivity", "of": {"temperature_K": 300}, "method": {"name": "the phonons' Boltzmann equation with three-phonon, four-phonon and isotope scattering, and wave-like tunnelling between branches, on forces from r²SCAN+rVV10", "program": "The DFT code, phono3py 4.13 and FourPhonon 1.3, with our own scripts for the force constants", "known_error": "In our test of r²SCAN near 300 K on 7 crystals with such strongly damped phonons, it was typically a factor of 1.4 from the measured value, and mostly too low."}, "notes": ["The crystal is taken as perfectly ordered, and any mixing of its elements on one kind of site, as in a solid solution, would usually lower the conductivity, and greatly if their masses differ widely.", "The conductivity is a mean over directions, for the perfect lattice as it is at 0 K, whether or not that survives to this temperature.", "The force constants were fitted to the forces in 78 randomly displaced supercells, with Born charges found by perturbation theory with r²SCAN.", "The strongest bonds set the cubic forces' share, which says little of a loosely held atom.", "The carriers' medians are weighted by the heat that each mode carries, and that of the free path needn't be the product of the other two. These medians follow whichever modes still carry the heat, so more scattering can raise them.", "Branches are counted from the lowest at each wavevector.", "The phonons' mesh has 1,183 wavevectors, and a listed mode's share of the heat is that of all its equivalent wavevectors together. The modes nearest Γ also stand for the longer waves that the mesh misses, so their shares, and those of the lowest frequencies, depend on the mesh. The four-phonon rates are sampled at random, so the lifetime and share of a mode that is scattered mostly that way can be far off.", "Tunnelling between branches is in the conductivity, and is left out of the shares of the heat and of the medians.", "Wavevectors q are in the reciprocal axes of the conventional cell."], "caution": "Some of these results are doubtful; see the notes after them.", "values": {"conductivity_W_per_m_K": 0.56, "conductivity_by_axis_W_per_m_K": {"a": 0.54, "b": 0.54, "c": 0.58}, "isotopically_pure_conductivity_W_per_m_K": 0.56, "conductivity_in_100_nm_grains_W_per_m_K": 0.48, "conductivity_by_axis_within_one_100_nm_grain_W_per_m_K": {"a": 0.45, "b": 0.45, "c": 0.52}, "frequency_below_which_heat_is_carried_in_100_nm_grains_cm-1": {"50%": 29, "90%": 92}, "percent_of_heat_by_the_lowest_three_branches_in_100_nm_grains": 51, "lattice_thermal_diffusivity_mm2_per_s": 0.58, "isochoric_heat_capacity_MJ_per_m3_K": 0.96, "heat_carriers": {"median_free_path_nm": 8.5, "median_speed_km_per_s": 1.3, "median_lifetime_ps": 5.8, "percent_of_heat_capacity_that_carries_half_the_heat": 1.7}, "frequency_below_which_heat_is_carried_cm-1": {"50%": 24, "90%": 86}, "percent_of_heat_by_frequency_cm-1": {"0 to 20": 42, "20 to 40": 28, "40 to 60": 10, "60 to 80": 8, "80 to 100": 7, "100 to 120": 1, "over 120": 4}, "percent_of_heat_by_branch": {"1": 19, "2": 19, "3": 21, "4": 5, "5": 7, "6": 3, "7 to 24": 26}, "modes_that_carry_the_most_heat": [{"branch": 3, "at": "q = (1/13, 0, 0)", "equivalent_wavevectors": 6, "frequency_cm-1": 13, "speed_km_per_s": 2.5, "lifetime_ps": 41, "percent_of_heat": 6.7}, {"branch": 3, "at": "q = (1/13, 0, 1/7)", "equivalent_wavevectors": 12, "frequency_cm-1": 16, "speed_km_per_s": 2.4, "lifetime_ps": 17, "percent_of_heat": 4.1}, {"branch": 2, "at": "q = (1/13, 0, 0)", "equivalent_wavevectors": 6, "frequency_cm-1": 7, "speed_km_per_s": 1.4, "lifetime_ps": 63, "percent_of_heat": 3.0}, {"branch": 1, "at": "q = (1/13, 0, 1/7)", "equivalent_wavevectors": 12, "frequency_cm-1": 9, "speed_km_per_s": 1.3, "lifetime_ps": 37, "percent_of_heat": 2.7}, {"branch": 1, "at": "q = (1/13, 0, 0)", "equivalent_wavevectors": 6, "frequency_cm-1": 6, "speed_km_per_s": 1.3, "lifetime_ps": 64, "percent_of_heat": 2.5}, {"branch": 2, "at": "q = (1/13, 0, 1/7)", "equivalent_wavevectors": 12, "frequency_cm-1": 10, "speed_km_per_s": 1.5, "lifetime_ps": 23, "percent_of_heat": 2.2}, {"branch": 1, "at": "q = (1/13, 1/13, 1/7)", "equivalent_wavevectors": 12, "frequency_cm-1": 13, "speed_km_per_s": 1.4, "lifetime_ps": 23, "percent_of_heat": 1.6}, {"branch": 3, "at": "q = (1/13, 1/13, 1/7)", "equivalent_wavevectors": 12, "frequency_cm-1": 23, "speed_km_per_s": 2.2, "lifetime_ps": 9.1, "percent_of_heat": 1.5}], "heat_capacity_weighted_anharmonic_linewidth_percent_of_frequency": 6.0, "cubic_forces_at_classical_thermal_displacements_percent_of_harmonic": 26, "four_phonon_percent_of_heat_carrying_phonons_scattering": 16, "tunnelling_percent_of_conductivity": 18}, "structure": {"cell": {"a": 5.879, "c": 11.448}, "sites": [["Cs", "4f", "1/3", "2/3", 0.5843], ["K", "2b", 0, 0, 0.25], ["As", "2c", "1/3", "2/3", 0.25]], "relaxed_in": "r²SCAN+rVV10", "starting_structure": "a calculated one, made by putting other elements into a structure from the Materials Project or the Crystallography Open Database and relaxing it with the learned potential PET-OMat"}, "ground_state": {"method": "r²SCAN+rVV10", "program": "dft", "energy_above_hull_meV_per_atom": 0, "magnetic_order": "none"}, "notes_on_the_results": {"notes": ["The conductivity would be 17% higher without four-phonon scattering, and 1% lower in the relaxation-time approximation.", "Our own correction for the longest sound waves, which phono3py's mesh samples poorly, gives 9% of the conductivity.", "The grains' walls are taken to scatter every phonon. The conductivity in grains includes 0.10 W/(m K) of tunnelling, which was calculated again with the walls' scattering added to the modes' widths. The values by axis within one grain include tunnelling.", "Tunnelling isn't calculated again for the mean values without four-phonon scattering and with one isotope of each element, but is held at 0.10 W/(m K).", "By the fitted force constants, the lowest optical mode at Γ is 38 cm⁻¹, moving the atoms mostly perpendicular to c, with 100% of its kinetic energy on Cs; and the lowest mode of the waves that double the cell, at A, is 19 cm⁻¹, moving the atoms mostly perpendicular to c, with 71% of its kinetic energy on Cs and 19% on As. Under 40 cm⁻¹ the fit can be off by tens of cm⁻¹, and can hide a weak instability. A mode can be low because its atoms are heavy, so these shares needn't show which atom is held most loosely.", "At 300 K its phonons are strongly damped. Heat then also shifts their frequencies, which is left out, and can change the value by a third or more.", "A separate calculation of its harmonic spectrum, by frozen waves, found no imaginary mode at its own wavevectors.", "The remaining notes are on the crystal's structure and ground state.", "In r²SCAN+rVV10, a gap as narrow as this crystal's is often half the real one, or less."]}, "run_times": {"this_property": ["Drawing of randomly displaced supercells: 1 s on 4 vCPUs (AMD EPYC).", "r²SCAN+rVV10 single point, 82 runs: from 8 s (24 atoms, 18 k-points) to 71 s (40 atoms, 20 k-points) on 16 vCPUs, summing to 37 min.", "r²SCAN DFPT permittivity and Born charges with their ground state (8 atoms, 196 k-points, further k-points of its own for the field's response): 26 s on 16 vCPUs (Intel Xeon).", "phono3py and FourPhonon, phonon Boltzmann transport with three-phonon scattering and randomly sampled four-phonon processes, after a fit of force constants to given forces (8 atoms, 1,183 three-phonon q-points): 1.7 min on 16 vCPUs (Intel Xeon).", "Together these used 10 vCPU-hours."]}}